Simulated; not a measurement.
{"formula": "Tl3YPu2Se6", "space_group": "C2/m", "property": "magnetic ordering temperature, exchange couplings and magnons", "method": {"name": "r²SCAN+rVV10 fit to collinear orders' energies, with a classical Monte Carlo", "program": "The DFT code and UppASD 6.0.2", "known_error": "Our tests had too few crystals with such spins to give its error."}, "notes": ["These values belong to the calculated collinear order, which may well not be the real one, and another order would have others.", "The couplings are from the energies of collinear orders, with the relaxed crystal held. 16 runs were made, in cells of up to 24 atoms. The k-meshes have 30 to 64 points.", "The Curie–Weiss temperature is much rougher than an ordering temperature, and can have the wrong sign where couplings compete.", "With the same couplings, quantum spins S would have mean-field and Curie–Weiss temperatures (S + 1)/S times as large as these classical ones.", "The remaining notes are on the crystal's structure and ground state.", "A partly filled 5f shell has several states in r²SCAN, and a calculation can end in one that is up to 0.1 eV per atom above the lowest, with another gap and another ranking of the magnetic orders.", "r²SCAN puts the filled 5f levels of plutonium too high and the empty ones too low, so the real gap may be much wider than r²SCAN's.", "With spin–orbit coupling a gap in r²SCAN+rVV10 is usually too narrow, so it needn't be nearer the real one than the gap without.", "r²SCAN+rVV10 can choose the wrong magnetic order, or give one to a crystal that really has none."], "caution": "Some of these results are doubtful; see the notes after them.", "values": {"neel_temperature_K": null}, "structure": {"cell": {"a": 7.279, "b": 12.725, "c": 8.015, "beta": 107.89}, "sites": [["Tl", "2a", 0, 0, 0], ["Tl", "4g", 0, 0.3318, 0], ["Y", "2d", 0, 0.5, 0.5], ["Pu", "4h", 0, 0.1665, 0.5], ["Se", "4i", 0.2411, 0, 0.7088], ["Se", "8j", 0.2332, 0.3362, 0.7075]], "relaxed_in": "r²SCAN+rVV10", "starting_structure": "a calculated one from the Alexandria database"}, "ground_state": {"method": "r²SCAN+rVV10", "program": "dft", "energy_above_hull_meV_per_atom": 0, "magnetic_order": "antiferromagnetic", "kind_of_order_is_decided_in_this_method": false}, "notes_on_the_results": {"notes": ["The fit is too poor for any of the figures below to be given as a value. Such a misfit comes from couplings of more than two spins, from orbitals that are filled differently in different orders, or from longer couplings than could be fitted.", "They are fitted to E = −Σ J e·e over pairs of unit vectors, so a positive J favours parallel spins. There are 7 couplings, out to 8.4 Å, which take in those of longer bonds. Of the couplings, 4 are too small to tell from none, and taken as none. The fit misses the energies by 0.49 meV per spin, where those energies span 5.8 meV per spin. The spins are Pu 5.0 μB, by the orders' net moments. Spin–orbit coupling is left out, and the functional describes the f moments of Pu badly, so what follows may be far from the truth.", "The chief couplings in meV, each with the first atom's number of such neighbours and how their spins lie: Pu–Pu +2.21 (2 at 4.21 Å, parallel), −0.88 (2 at 7.28 Å, parallel), −0.28 (4 at 7.33 Å, opposed).", "All of one atom's couplings add up to: Pu +3.79 meV. In such a sum each counts as positive where it favours this order. In the model, parallel spins lie 1.1 meV per spin above this order, with the structure held.", "Cooled in UppASD, the model ends in a spiral or canted state, 0.07 meV per spin below this order. That gain is 3.8% of the cooled state's energy. In that state the Pu–Pu pairs at 4.21 Å that are parallel in this order have a mean cosine of +0.77, and the Pu–Pu pairs at 7.28 Å that are parallel in this order have a mean cosine of +0.17. The gain is under twice what the fit misses its own energies by, so it doesn't show which state is really lower.", "In a classical Monte Carlo (UppASD) the cooled state orders at 3.0 K, against 15 K in mean field. That state isn't the collinear order that was calculated. In one direction its order has next to no stiffness, since its layers or chains are hardly coupled or since couplings cancel, and a lone layer or chain of such spins never quite orders. So the Monte Carlo's figure is only an estimate: the temperature at which the order spreads across the finite sample that was simulated, or across one of its layers. Whether and where the real crystal orders would depend on its anisotropy and on quantum fluctuations, which are left out. The Curie–Weiss temperature is +6.0 K for these classical spins.", "The remaining notes are on the crystal's structure and ground state.", "The ground state's moments on plutonium are the spins alone, without the orbital moments that spin–orbit coupling brings. The real moments on plutonium, and their order, may be quite different, or they may vanish.", "The ground state's band edges weren't searched for again with spin–orbit coupling, so its gap with that may be too wide."]}, "run_times": {"this_property": ["r²SCAN+rVV10 single point, 16 runs (spin-polarised): from 78 s (24 atoms, 30 k-points) to 43 min (24 atoms, 32 k-points) on 16 vCPUs, summing to 1.7 h.", "UppASD, classical Heisenberg Monte Carlo temperature scan with the model's ground state (4 spins and 16 couplings per cell, supercells of some thousands of spins): 75 s on 16 vCPUs (Intel Xeon).", "Together these used 28 vCPU-hours."]}}